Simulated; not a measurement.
{"formula": "ZnN4H8Cl2", "space_group": "C2/m", "property": "Bader charges", "method": {"name": "r²SCAN+rVV10, with Bader's analysis of the density", "program": "our DFT code", "known_error": "In our tests on over 100 crystals, our DFT code's and VASP's mean charges of an element differed by 0.01 e in the median, and by about 0.3 e at most, in perchlorates, where our DFT code's match a calculation with all the electrons."}, "notes": ["A Bader charge is not an oxidation state: in a salt it's usually smaller, and in an alloy it also counts how the atoms share the space.", "Our own script averages the atoms' charges, and gives any maximum of the density on a bond between two like atoms of a non-metal or metalloid to those atoms.", "The remaining notes are on the crystal's structure and ground state.", "The gap in r²SCAN+rVV10 is typically 20 to 30% too narrow, by our tests."], "values": {"mean_charges_e": {"Zn": 1.25, "N": -0.79, "H": 0.43, "Cl": -0.75}, "mean_basin_volumes_Å3": {"Zn": 9.8, "N": 11.1, "H": 3.1, "Cl": 29.3}}, "structure": {"cell": {"a": 8.854, "b": 7.881, "c": 4.111, "beta": 106.53}, "sites": [["Zn", "2a", 0, 0, 0], ["N", "8j", 0.0509, 0.1901, 0.3911], ["H", "8j", 0.0525, 0.3086, 0.2909], ["H", "8j", 0.161, 0.1644, 0.5457], ["Cl", "4i", 0.2913, 0, 0.0316]], "relaxed_in": "r²SCAN+rVV10", "starting_structure": "a measured one from the Crystallography Open Database"}, "ground_state": {"method": "r²SCAN+rVV10", "program": "our DFT code", "energy_above_hull_meV_per_atom": 150, "magnetic_order": "none"}, "run_times": {"this_property": ["Our DFT code, r²SCAN+rVV10 single point with Bader charges (15 atoms, 288 k-points): 7 s on 16 vCPUs (AMD EPYC)."]}}